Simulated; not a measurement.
{"formula": "Mn3ReO6", "space_group": "P1", "property": "Bader charges", "method": {"name": "r²SCAN+U (U = 1.7 eV on Mn), with Bader's analysis of the density", "program": "our DFT code", "known_error": "In our tests on over 100 crystals, our DFT code's and VASP's mean charges of an element differed by 0.01 e in the median, and by about 0.3 e at most, in perchlorates, where our DFT code's match a calculation with all the electrons."}, "notes": ["Sites are numbered by element in the order of the structure's list, and are given only where an element's atoms differ by 0.05 e or more.", "A Bader charge is not an oxidation state: in a salt it's usually smaller, and in an alloy it also counts how the atoms share the space.", "Our own script averages the atoms' charges, and gives any maximum of the density on a bond between two like atoms of a non-metal or metalloid to those atoms.", "Electrons between the atoms, as in an electride, count as an atom's unless the density has a maximum there.", "The values leave out spin–orbit coupling.", "The remaining notes are on the crystal's structure and ground state.", "The magnetic orders were compared without spin–orbit coupling, which is strong on Re, and can change which is lowest.", "r²SCAN+U can choose the wrong magnetic order, or give one to a crystal that really has none."], "caution": "The crystal's structure or ground state is in some doubt; see the notes after the results.", "structure": {"cell": {"a": 5.293, "b": 5.376, "c": 7.735, "alpha": 89.73, "beta": 89.6, "gamma": 89.87}, "sites": [["Mn", "1a", 0, 0, 0], ["Mn", "1a", 0.0014, 0.9137, 0.4862], ["Mn", "1a", 0.4803, 0.5047, 0.9852], ["Mn", "1a", 0.4841, 0.4125, 0.5009], ["Mn", "1a", 0.4945, 0.9624, 0.7403], ["Mn", "1a", 0.99, 0.4515, 0.2383], ["Re", "1a", 0.4999, 0.9465, 0.2339], ["Re", "1a", 0.9854, 0.4634, 0.7361], ["O", "1a", 0.1086, 0.5326, 0.4964], ["O", "1a", 0.1377, 0.7652, 0.798], ["O", "1a", 0.2, 0.7564, 0.1628], ["O", "1a", 0.3003, 0.2935, 0.79], ["O", "1a", 0.3326, 0.2321, 0.158], ["O", "1a", 0.379, 0.0272, 0.4677], ["O", "1a", 0.6216, 0.8838, 0.9966], ["O", "1a", 0.6377, 0.6384, 0.3017], ["O", "1a", 0.6793, 0.6376, 0.675], ["O", "1a", 0.8176, 0.1036, 0.2835], ["O", "1a", 0.8358, 0.1697, 0.6568], ["O", "1a", 0.8666, 0.3875, 0.9677]], "relaxed_in": "r²SCAN+U (U = 1.7 eV on Mn)", "starting_structure": "a calculated one from the Materials Project"}, "values": {"mean_charges_e": {"Mn": 1.57, "Re": 2.78, "O": -1.25}, "charges_of_unlike_sites_e": {"O1": -1.3, "O2": -1.21, "O3": -1.28, "O4": -1.27, "O5": -1.21, "O6": -1.28, "O7": -1.28, "O8": -1.22, "O9": -1.25, "O10": -1.25, "O11": -1.21, "O12": -1.25}, "mean_basin_volumes_Å3": {"Mn": 9.8, "Re": 9.4, "O": 11.9}}, "ground_state": {"method": "r²SCAN+U", "program": "our DFT code", "energy_above_hull_meV_per_atom": 31, "magnetic_order": "ferrimagnetic", "kind_of_order_is_decided_in_this_method": false}, "notes_on_the_results": {"notes": ["The remaining notes are on the crystal's structure and ground state.", "The crystal's relaxation began in space group P2_1/c with 20 atoms in the primitive cell, and didn't keep that symmetry.", "The magnetic order is undecided, since the lowest states are too close to rank with confidence.", "The crystal comes out as a metal with its U, which suits insulators: a U favours moments, and an order of charges or orbitals that would open a gap can be missed."]}, "run_times": {"this_property": ["Our DFT code, r²SCAN+U single point with Bader charges (20 atoms, 392 k-points, spin-polarised): 3.5 min on 16 vCPUs (AMD EPYC)."]}}